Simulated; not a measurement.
{"guest": "B", "face": "γ-TiAl(110)", "about": "B on the face and between the atoms under it. That bears on whether it gathers at the face of a growing film of TiAl, or is buried in it. The face was cut from the crystal with a = 2.81, c = 4.06 Å, with Al outermost. Its indices are those of the usual four-atom cell, whose a is √2 times that one. In r²SCAN+rVV10 a thinner clean slab has a lower magnetic state, which isn't used.", "coverage": "1 B atom in the cell, or 1.5 on each nm²", "method": "Plane-wave PAW DFT in VASP 6.6.1, with its usual datasets at 450 eV. rev-vdW-DF2 made the structures, from the proposals of the learned potential PET-MAD. RPBE, BEEF-vdW and r²SCAN+rVV10 are single points on those, with all lengths scaled to each one's own lattice. The face is an ideal one, in a small cell with no other defect, and energies are electronic unless they say otherwise. The slab is Al30Ti24, 11.2 Å thick with its lowest 18 atoms held, in a cell of 0.68 nm² by 24.7 Å. Its k-mesh is 3×3 for structures and 4×4 shifted for energies, which are extrapolated from a Gaussian smearing of 0.2 eV, and have a dipole correction. The slab's runs have no spin, and each state was tested for a magnet from one start in rev-vdW-DF2. Against rev-vdW-DF2's, lengths are +1.2% in RPBE, +0.4% in BEEF-vdW, +0.0% in r²SCAN+rVV10. A depth is measured from the surface that a ball of radius 4 Å traces as it rolls over the film's nuclei. An atom is on the face where that is negative, shallow down to 2.15 Å, and deep from there to 5 Å.", "search": "PET-MAD relaxed 131 starts of the atom, on the face and under it, and found 6 minima that leave the other atoms on their sites. DFT relaxed the lowest few of each zone. A zone's state is the lowest that ended there. Any structure in which whole planes of the film had slid was set aside, even if lower, since these values are for the unfaulted film. PET-MAD then tried 10 bands between near minima, and 48 pushes of the atom. A top is the highest saddle that DFT converged on the lowest route that was found between two states, and was followed down on both sides. A route may begin at any site on the face whose depth is less than −0.8 Å, since moves along the face are taken to be easier. A lower state or route may exist, and a hop this near the face needn't have the bulk's barrier.", "known_errors": ["Our check against measurements, mostly quoted ones, had only lone atoms in pure metals, with no halogen and only two on a lattice site. It added the interstitials' zero-point energies. For the deepest H's energy against the enthalpy of solution in the bulk, in 14 cases (H), rev-vdW-DF2 was off by a mean 0.11 eV (24% of their mean size), and by 21% in the changes between them, which met our mark. The first figure is 42% in RPBE, 52% in BEEF-vdW and 23% in r²SCAN+rVV10. For the face's state against the deepest, beside the enthalpy of segregation, in 15 cases (C, S, Si and H), rev-vdW-DF2 was off by a mean 0.29 eV (23% of their mean size), and by 56% in the changes between them, which missed our mark. The first figure is 25% in RPBE, 25% in BEEF-vdW and 30% in r²SCAN+rVV10. Those on a lattice site were off by 0.70 eV (50%) and 0.75 eV (79%), against measurements that we had marked beforehand as weak.", "For the barriers against measured ones, most of which are of diffusion in the bulk and were set beside the inner hop's, in 15 cases (C, H, N and O), rev-vdW-DF2 was off by a mean 0.24 eV (18% of their mean size), and by 34% in the changes between them, which missed our mark. The first figure is 17% in RPBE, 19% in BEEF-vdW and 19% in r²SCAN+rVV10.", "In random samples, the differences between a case's states and tops moved by a mean 0.01 eV (1% of their mean size) and at most 0.10 eV, in 174 cases, with two more k-points each way in rev-vdW-DF2. Lone atoms' formation energies then moved by a mean 0.01 eV (1% of their mean size) and at most 0.14 eV, in 171 cases. The Bader charges' grid wasn't tested.", "Our DFT code, a second code with its own datasets, differed on the energies between states and tops by a mean 0.02 eV (1% of their mean size) and at most 0.14 eV, in 122 cases, and in r²SCAN+rVV10 by a mean 0.02 eV (1% of their mean size) and at most 0.15 eV, in 122 cases. It didn't repeat the formation energies.", "On lattice sites, a larger slab moved those differences in rev-vdW-DF2 by a mean 0.11 eV (13% of their mean size) and at most 0.53 eV, in 18 cases, and the formation energies by a mean 0.09 eV (5% of their mean size) and at most 0.59 eV, in 20 cases.", "Between the atoms, a larger slab moved those differences in rev-vdW-DF2 by a mean 0.08 eV (4% of their mean size) and at most 0.37 eV, in 9 cases, and the formation energies by a mean 0.05 eV (4% of their mean size) and at most 0.20 eV, in 9 cases.", "With three times the starts, on the same potential, 1 of 119 states and 1 of 15 tops were new or over 0.05 eV lower."], "states": {"on the face": {"formation_energy_eV": {"from": "BH3 less 3/2 H2, in the gas", "rev-vdW-DF2": -0.37, "RPBE": -0.17, "BEEF-vdW": -0.2, "r²SCAN+rVV10": -0.33, "range": "0.20 eV, 75% of their mean size", "signs": "agree"}, "in_rev-vdW-DF2": {"depth_Å": -0.81, "height_over_the_clean_face's_outermost_atoms_Å": 0.3, "nearest_neighbours_Å": {"Al": [2.12, 2.12], "Ti": [2.13, 2.13]}, "bader_charge_e": -1.89, "largest_move_of_a_film_atom_Å": 0.11, "strain_energy_of_the_film_without_its_guests_on_the_structures_mesh_eV": 0.07, "wavenumbers_cm-1": "388 470 580", "it_and_its_neighbours_Å": "B 0.00 0.00 0.30; Al 1.99 0.69 0.08; Al -1.99 -0.69 0.07; Ti 0.47 -1.34 -1.28; Ti -0.47 1.34 -1.28"}}, "shallow": {"formation_energy_eV": {"from": "BH3 less 3/2 H2, in the gas", "rev-vdW-DF2": -1.07, "RPBE": -0.84, "BEEF-vdW": -0.82, "r²SCAN+rVV10": -1.0, "range": "0.25 eV, 27% of their mean size", "signs": "agree"}, "energy_over_that_on_the_face_eV": {"rev-vdW-DF2": -0.7, "RPBE": -0.67, "BEEF-vdW": -0.62, "r²SCAN+rVV10": -0.67, "range": "0.08 eV, 12% of their mean size", "signs": "agree"}, "in_rev-vdW-DF2": {"depth_Å": 1.97, "height_over_the_clean_face's_outermost_atoms_Å": -2.61, "nearest_neighbours_Å": {"Al": [2.09, 2.09], "Ti": [2.13, 2.13, 2.14, 2.14]}, "bader_charge_e": -2.44, "largest_move_of_a_film_atom_Å": 0.26, "strain_energy_of_the_film_without_its_guests_on_the_structures_mesh_eV": 0.36, "wavenumbers_cm-1": "590 619 663", "it_and_its_neighbours_Å": "B 0.00 0.00 -2.61; Al -1.97 -0.68 -2.70; Al 1.97 0.68 -2.70; Ti 0.48 -1.39 -1.07; Ti -0.48 1.39 -1.07; Ti 0.47 -1.38 -4.18; Ti -0.47 1.38 -4.17"}}, "deep": {"formation_energy_eV": {"from": "BH3 less 3/2 H2, in the gas", "rev-vdW-DF2": -0.85, "RPBE": -0.61, "BEEF-vdW": -0.59, "r²SCAN+rVV10": -0.77, "range": "0.26 eV, 37% of their mean size", "signs": "agree"}, "energy_over_that_on_the_face_eV": {"rev-vdW-DF2": -0.47, "RPBE": -0.44, "BEEF-vdW": -0.39, "r²SCAN+rVV10": -0.44, "range": "0.08 eV, 18% of their mean size", "signs": "agree"}, "in_rev-vdW-DF2": {"depth_Å": 4.85, "height_over_the_clean_face's_outermost_atoms_Å": -5.49, "nearest_neighbours_Å": {"Al": [2.09, 2.09], "Ti": [2.1, 2.1, 2.1, 2.1]}, "bader_charge_e": -2.44, "largest_move_of_a_film_atom_Å": 0.18, "strain_energy_of_the_film_without_its_guests_on_the_structures_mesh_eV": 0.38, "wavenumbers_cm-1": "625 648 650", "it_and_its_neighbours_Å": "B 0.00 0.00 -5.49; Al -1.97 -0.68 -5.50; Al 1.97 0.68 -5.50; Ti -0.48 1.40 -6.98; Ti 0.48 -1.40 -6.98; Ti 0.48 -1.40 -3.99; Ti -0.48 1.40 -3.99"}}}, "barriers": {"rates": "By transition-state theory for one atom, at kT/h over the highest in free energy of the top and the two states, with no tunnelling or count of equivalent paths. Only that atom vibrates, harmonically and as in rev-vdW-DF2, with modes under 50 cm⁻¹ raised to that. At a top it has the two modes across its own motion.", "°C": [200, 300, 400], "from the face to the shallow state": {"route": "PET-MAD's route has 3 saddles, of which DFT tried the highest 2.", "inward": {"barrier_eV": {"rev-vdW-DF2": 1.04, "RPBE": 1.07, "BEEF-vdW": 1.1, "r²SCAN+rVV10": 1.22, "range": "0.18 eV, 16% of their mean size"}, "rev-vdW-DF2_zero_point_change_to_the_top_eV": -0.01, "rev-vdW-DF2_prefactor_at_300_°C_per_s": "6.8e+12", "log10_rate_constant_per_s": {"rev-vdW-DF2": [1.9, 3.8, 5.2], "RPBE": [1.5, 3.5, 4.9], "BEEF-vdW": [1.2, 3.3, 4.7], "r²SCAN+rVV10": [-0.1, 2.2, 3.8], "range": [2.0, 1.6, 1.4]}}, "outward": {"barrier_eV": {"rev-vdW-DF2": 1.73, "RPBE": 1.74, "BEEF-vdW": 1.73, "r²SCAN+rVV10": 1.89, "range": "0.16 eV, 9% of their mean size"}, "rev-vdW-DF2_zero_point_change_to_the_top_eV": -0.04, "rev-vdW-DF2_prefactor_at_300_°C_per_s": "1.0e+13", "log10_rate_constant_per_s": {"rev-vdW-DF2": [-5.1, -1.9, 0.4], "RPBE": [-5.2, -2.0, 0.3], "BEEF-vdW": [-5.0, -1.8, 0.4], "r²SCAN+rVV10": [-6.8, -3.3, -0.8], "range": [1.8, 1.5, 1.2]}}, "top_in_rev-vdW-DF2": {"depth_Å": 1.26, "height_over_the_clean_face's_outermost_atoms_Å": -1.92, "nearest_neighbours_Å": {"Al": [2.01, 2.24, 2.29], "Ti": [2.02, 2.25, 2.33]}, "bader_charge_e": -2.35, "largest_move_of_a_film_atom_Å": 0.84, "strain_energy_of_the_film_without_its_guests_on_the_structures_mesh_eV": 1.57, "wavenumbers_cm-1": "457 750", "it_and_its_neighbours_Å": "B 0.00 0.00 -1.92; Al -0.88 -1.45 -2.99; Ti 1.01 1.27 -0.71; Al -0.79 -0.98 -0.07; Ti 0.69 0.73 -3.94; Al -1.58 1.50 -2.63; Ti 1.53 -1.67 -1.37"}, "minima_on_its_two_sides_in_rev-vdW-DF2": {"outer": {"is": "shallow", "depth_Å": 0.81, "eV_against_the_top_on_the_structures_mesh": -0.74}, "inner": {"is": "shallow", "depth_Å": 1.98, "eV_against_the_top_on_the_structures_mesh": -1.72}}}, "from the shallow state to the deep state": {"route": "PET-MAD's route has 2 saddles, of which DFT tried the highest 2.", "inward": {"barrier_eV": {"rev-vdW-DF2": 2.19, "RPBE": 2.2, "BEEF-vdW": 2.21, "r²SCAN+rVV10": 2.38, "range": "0.19 eV, 8% of their mean size"}, "rev-vdW-DF2_zero_point_change_to_the_top_eV": -0.04, "rev-vdW-DF2_prefactor_at_300_°C_per_s": "1.0e+13", "log10_rate_constant_per_s": {"rev-vdW-DF2": [-10.0, -6.0, -3.1], "RPBE": [-10.1, -6.1, -3.2], "BEEF-vdW": [-10.2, -6.1, -3.2], "r²SCAN+rVV10": [-12.0, -7.6, -4.5], "range": [2.0, 1.6, 1.4]}}, "outward": {"barrier_eV": {"rev-vdW-DF2": 1.97, "RPBE": 1.97, "BEEF-vdW": 1.98, "r²SCAN+rVV10": 2.15, "range": "0.18 eV, 9% of their mean size"}, "rev-vdW-DF2_zero_point_change_to_the_top_eV": -0.04, "rev-vdW-DF2_prefactor_at_300_°C_per_s": "1.0e+13", "log10_rate_constant_per_s": {"rev-vdW-DF2": [-7.6, -3.9, -1.4], "RPBE": [-7.6, -4.0, -1.4], "BEEF-vdW": [-7.7, -4.0, -1.4], "r²SCAN+rVV10": [-9.5, -5.6, -2.8], "range": [1.9, 1.7, 1.4]}}, "top_in_rev-vdW-DF2": {"depth_Å": 4.23, "height_over_the_clean_face's_outermost_atoms_Å": -4.84, "nearest_neighbours_Å": {"Al": [1.96, 2.32, 2.33], "Ti": [1.99, 2.25, 2.26]}, "bader_charge_e": -2.3, "largest_move_of_a_film_atom_Å": 0.7, "strain_energy_of_the_film_without_its_guests_on_the_structures_mesh_eV": 1.86, "wavenumbers_cm-1": "448 820", "it_and_its_neighbours_Å": "B 0.00 0.00 -4.84; Al 1.66 -0.46 -5.77; Ti -1.60 0.57 -3.80; Ti -0.27 -2.12 -4.16; Ti -1.07 0.27 -6.81; Al 0.26 2.24 -5.41; Al 1.05 -0.13 -2.77"}, "minima_on_its_two_sides_in_rev-vdW-DF2": {"outer": {"is": "deep", "depth_Å": 3.63, "eV_against_the_top_on_the_structures_mesh": -0.91}, "inner": {"is": "deep", "depth_Å": 4.85, "eV_against_the_top_on_the_structures_mesh": -1.95}}}}, "doubts": ["Some of these results are doubtful; see the notes after them."], "notes_on_the_results": {"doubts": ["The top before the deep state has a whole plane of the film shifted sideways by 0.3 Å, so its energy may depend on the slab's size."]}, "run_times": ["rev-vdW-DF2 single points on a crystal at several volumes in VASP (2 atoms): 267 s on 16 vCPUs (Intel Xeon).", "RPBE single points on a crystal at several volumes in VASP (2 atoms): 44 s on 16 vCPUs (AMD EPYC).", "BEEF-vdW single points on a crystal at several volumes in VASP (2 atoms): 256 s on 16 vCPUs (Intel Xeon).", "r²SCAN+rVV10 single points on a crystal at several volumes in VASP (2 atoms): 143 s on 16 vCPUs (AMD EPYC).", "a search with the learned potential PET-MAD, 6 runs (54 to 55 atoms): 4 to 361 s each on 16 vCPUs (AMD EPYC, Intel Xeon).", "rev-vdW-DF2 relaxation of a slab in VASP, with the learned potential PET-MAD choosing the steps, 7 runs (54 to 55 atoms): 562 to 1,111 s each on 16 vCPUs (AMD EPYC, Intel Xeon).", "rev-vdW-DF2 single point on a slab in VASP, with Bader's charges by critic2, 6 runs (54 to 55 atoms): 518 to 785 s each on 16 vCPUs (AMD EPYC, Intel Xeon).", "RPBE, BEEF-vdW and r²SCAN+rVV10 single points on a slab in VASP, 6 runs (54 to 55 atoms): 1,479 to 4,093 s each on 16 vCPUs (AMD EPYC, Intel Xeon).", "rev-vdW-DF2 test for spin in VASP (54 atoms): 1,442 s on 16 vCPUs (AMD EPYC).", "rev-vdW-DF2 test for spin, force constants of a guest, and single point without it in VASP, 5 runs (55 atoms): 1,940 to 3,591 s each on 16 vCPUs (AMD EPYC, Intel Xeon).", "rev-vdW-DF2 search for a saddle in VASP, with the learned potential PET-MAD choosing the steps, 4 runs (55 atoms): 1,145 to 1,701 s each on 16 vCPUs (AMD EPYC, Intel Xeon).", "rev-vdW-DF2 relaxations from a saddle's two sides in VASP, with the learned potential PET-MAD choosing the steps, 2 runs (55 atoms): 3,703 to 4,436 s each on 16 vCPUs (AMD EPYC, Intel Xeon).", "rev-vdW-DF2 relaxation of a molecule, and its single points in four functionals, in VASP, 2 runs (2 to 4 atoms): 132 to 462 s each on 16 vCPUs (AMD EPYC)."]}